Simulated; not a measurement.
{"formula": "Sr5CaSb4", "space_group": "C2/m", "property": "band gap", "method": {"name": "HSE06, without phonons or spin–orbit coupling, but for the values that name the coupling", "program": "dft", "known_error": "In our tests on 27 semiconductors to which it gave under 1 eV, HSE06 missed the measured gap by 0.2 eV on average."}, "notes": ["HSE06's band edges were sought on its k-mesh, at points where the ground state's bands lie at or near their edges, and where its own levels pointed to a narrower gap. So a place that symmetry doesn't fix is usually taken from those bands, and is only rough.", "The change that spin–orbit coupling makes to the gap is from HSE06 made self-consistent with it.", "Coordinates of k are in the reciprocal axes of the conventional cell."], "values": {"band_gap_eV": 0.49, "gap_type": "indirect", "valence_top_at": "zone-boundary point k = (1, 0, 0)", "conduction_bottom_at": "near k = (1, 0.36, 0)", "least_direct_gap_eV": 0.59, "least_direct_gap_at": "Γ", "band_gap_with_spin_orbit_eV": 0.47, "least_direct_gap_with_spin_orbit_eV": 0.56}, "structure": {"cell": {"a": 17.599, "b": 5.272, "c": 8.155, "beta": 91.76}, "sites": [["Sr", "2a", 0, 0, 0], ["Sr", "4i", 0.3386, 0, -0.0079], ["Sr", "4i", 0.3429, 0, 0.5171], ["Ca", "2c", 0, 0, 0.5], ["Sb", "4i", 0.1892, 0, 0.2478], ["Sb", "4i", 0.4807, 0, 0.2565]], "relaxed_in": "r²SCAN+rVV10", "starting_structure": "a calculated one from the Alexandria database"}, "ground_state": {"method": "r²SCAN+rVV10", "program": "dft", "energy_above_hull_meV_per_atom": 94, "band_gap_eV": 0.2, "band_gap_with_spin_orbit_eV": 0.18, "magnetic_order": "none"}, "run_times": {"this_property": ["HSE06 single point with band energies, 2 runs (10 atoms, 50 k-points): 20 s (bands at 3 k-points) and 20 s (bands at 5 k-points) on 32 vCPUs (AMD EPYC).", "HSE06 single point with band energies (10 atoms, 12 k-points, bands at 1 k-point): 10 s on 16 vCPUs (AMD EPYC).", "HSE06+SOC single point with band energies (10 atoms, 12 k-points, bands at 1 k-point): 61 s on 16 vCPUs (AMD EPYC).", "Together these used 40 vCPU-minutes."]}}